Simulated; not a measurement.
{"material": "amorphous SiO₂/largely crystalline HfO₂ with an oxide layer of 75% Ac and 25% Mg", "family": "dipole layers between amorphous silica and largely crystalline hafnia", "design": {"dopant": "Mg", "codopant": "Ac", "share": 75}, "added_cations_1e14_per_cm2": {"Ac": 5.44, "Mg": 1.81}, "method": "Learned potentials made this structure. NEP89 quenched the two films, and PET-MAD relaxed them, and then, with every mass set to 25 u, melted the middle of the stack at 5000 K, held it at 3200 K for 4.5 ps, cooled it to 1400 K in 9 ps and then to 100 K, and relaxed it. r²SCAN at 500 eV (PAW, Γ point, dipole correction) then relaxed it for up to 12 steps, towards 0.12 eV/Å. Atoms tagged 0 stayed where the potentials put them, and those tagged 2 moved as one body. The undoped stacks' and crystalline oxides' values were calculated beforehand in the DFT code, with the same PAW files. A threshold shift is the vacuum step of a blank, which is the same stack with a layer of HfO₂, less this stack's.", "check_against_measurements": "This method missed its check: for six elements, differences between mean shifts were 0.32 V off, where 0.25 was allowed and predicting no change gives 0.44. That supports a large change's direction, and not its size. The other quantities are unchecked. No measured shift was compared for Ac.", "limits": "There is no silicon channel, gate metal or fixed charge, and the layer was put at the interface by hand. The potentials have no explicit long-range electrostatics. PET-MAD's energies favour large dipoles more than r²SCAN's do, so it probably exaggerates differences between layers. The slab's free faces can set its gap. The melt's height is fixed by an assumed volume for each oxide, which the added thickness mostly repeats.", "note": "This is one small glass. Its step scatters from glass to glass by 0.6 to 1.2 V, depending on the layer, so only the mean of many is a prediction. A state's shares are as the DFT code divides it among the atoms, and another division would give other shares.", "zero_of_the_shifts": "The blank only adds HfO₂ to HfO₂, which should shift nothing, yet its vacuum step lies 0.26 ± 0.05 V from that of the stack with no layer, for an unknown cause. So the zero of these shifts is unsure by about that much, and those from the blank were mostly more negative than the measured ones.", "threshold_shift_of_all_cells_V": {"mean": -0.437, "standard_error": 0.076, "cells": 127, "mean_from_the_stack_with_no_layer": -0.168}, "r2SCAN": {"vacuum_step_hafnia_less_silica_eV": -1.955, "slab_gap_eV": 3.634, "highest_filled_state_shares": {"Si": 0.04, "O": 0.9, "Hf": 0.0, "Mg": 0.0, "Ac": 0.06}, "lowest_empty_state_shares": {"Si": 0.0, "O": 0.41, "Hf": 0.58, "Mg": 0.0, "Ac": 0.01}, "threshold_shift_V": -0.187, "largest_force_left_eV_per_angstrom": 0.077, "dopants": {"Ac": {"effective_coordination_number": 5.88, "oxygen_bond_angstrom": 2.53, "share_of_its_oxygens_on_Si": 0.42, "share_of_its_oxygens_on_Hf": 0.65}, "Mg": {"effective_coordination_number": 4.17, "oxygen_bond_angstrom": 2.008, "share_of_its_oxygens_on_Si": 0.44, "share_of_its_oxygens_on_Hf": 0.44}}, "Si_O_Si_bridges": 41, "oxygens_on_one_Si": 14, "O_O_bonds": 0}, "structure_from_the_learned_potentials": {"cell_angstrom": [10.5, 10.5, 29.0], "elements": "Si Si O O O Si O Si Si O O Si O O Si O O O O O O Si O O Si Si Si Si O O O Si O O O O Si O Si O O O O O Si O O O Si O O Si O Si O O Si O O O Si O Si O O O O O Si O Si O Hf O Hf O O O O O O O O O Hf Hf Hf Hf O O O O O O O Hf Hf Hf O O O O O Hf Hf O O O O Hf O Hf O O O Hf O Hf Hf O Hf O O Hf O O O O Hf Hf Hf O Hf O O O O O Hf O Hf O O O O O Mg O O O Mg O O O Ac Ac Ac O O Ac Ac Ac O", "tags": "1101001110111000010010110100001001100010000000110111110001011111001110111111111111212121212221121122212222212222121221221212122121211121211112221111111111111111111", "positions_angstrom": [[6.379, 6.959, 12.146], [5.659, 7.472, 9.298], [6.332, 1.3, 5.011], [7.535, 3.976, 13.911], [5.314, 8.679, 8.218], [4.929, 1.329, 5.864], [7.762, 1.412, 9.781], [7.527, 3.028, 10.038], [0.589, 7.783, 13.699], [9.841, 3.925, 6.738], [5.952, 3.287, 10.364], [8.98, 9.892, 12.958], [5.171, 3.343, 12.939], [1.359, 10.039, 5.257], [8.41, 9.022, 7.205], [3.289, 8.158, 5.438], [5.456, 6.79, 6.234], [8.329, 3.628, 11.354], [3.045, 9.826, 7.45], [9.927, 9.384, 6.776], [4.343, 6.634, 9.796], [8.284, 3.799, 7.199], [2.204, 1.07, 9.514], [10.137, 0.463, 9.541], [10.483, 0.13, 5.902], [8.341, 4.645, 12.642], [7.74, 1.018, 5.785], [6.879, 6.454, 6.928], [4.402, 2.863, 5.944], [0.426, 1.409, 6.772], [0.732, 2.202, 11.315], [3.821, 6.833, 6.217], [3.861, 0.31, 5.174], [6.11, 8.234, 13.166], [9.734, 10.184, 16.614], [8.003, 7.577, 6.6], [0.567, 2.962, 7.164], [3.082, 6.84, 7.695], [0.72, 1.646, 9.806], [7.867, 2.301, 6.772], [8.279, 9.181, 8.797], [9.19, 0.723, 5.031], [6.716, 6.516, 8.548], [3.444, 5.372, 5.59], [4.472, 10.071, 8.224], [1.948, 3.514, 6.59], [3.474, 6.776, 14.481], [3.492, 4.303, 11.171], [2.856, 9.693, 5.82], [8.422, 4.37, 16.868], [9.784, 0.678, 13.468], [3.286, 5.773, 8.858], [6.296, 7.822, 10.749], [6.761, 8.672, 14.608], [8.104, 3.951, 8.791], [0.556, 2.949, 8.782], [3.469, 4.04, 6.54], [5.132, 6.026, 12.434], [7.447, 10.14, 6.567], [9.753, 8.488, 13.126], [4.658, 3.261, 11.36], [4.361, 10.28, 9.818], [6.064, 3.426, 14.277], [5.156, 4.345, 15.281], [3.98, 4.497, 8.045], [5.157, 0.792, 7.398], [1.848, 5.653, 9.472], [8.478, 9.964, 11.397], [3.241, 0.585, 10.654], [7.414, 4.981, 6.504], [8.618, 10.478, 9.858], [9.838, 4.795, 13.173], [7.488, 7.174, 19.653], [2.091, 4.15, 13.631], [7.593, 0.798, 19.829], [7.441, 9.546, 18.682], [1.67, 8.919, 14.234], [5.606, 2.987, 20.323], [0.084, 2.794, 15.14], [7.793, 9.858, 14.104], [6.006, 6.416, 18.001], [2.273, 2.849, 20.234], [2.297, 9.567, 23.981], [5.666, 7.864, 20.336], [2.294, 2.883, 22.455], [4.154, 1.81, 19.611], [5.794, 8.132, 22.461], [7.415, 6.098, 16.686], [4.045, 6.728, 21.975], [2.458, 5.746, 19.257], [9.296, 9.563, 23.986], [7.544, 9.25, 22.168], [2.294, 1.507, 23.928], [9.341, 7.816, 20.256], [4.07, 8.73, 18.021], [4.047, 0.218, 23.553], [0.658, 4.641, 14.839], [9.478, 9.11, 18.144], [2.295, 6.757, 23.931], [0.545, 9.25, 22.165], [0.548, 6.729, 21.974], [9.639, 0.065, 19.615], [0.545, 4.0, 22.163], [5.795, 2.884, 22.455], [7.546, 0.216, 23.554], [2.293, 4.315, 23.982], [7.543, 6.73, 21.975], [7.659, 5.193, 19.595], [4.044, 1.479, 21.971], [7.545, 5.467, 23.554], [0.547, 1.478, 21.97], [9.295, 2.883, 22.455], [9.328, 2.55, 20.39], [5.796, 4.312, 23.984], [0.694, 8.022, 18.205], [4.045, 5.467, 23.556], [7.546, 1.479, 21.971], [4.476, 2.51, 16.402], [0.546, 5.466, 23.553], [9.296, 6.754, 23.928], [0.679, 1.372, 19.886], [4.045, 4.001, 22.167], [1.272, 6.969, 12.452], [9.295, 8.133, 22.459], [2.338, 8.097, 20.406], [4.048, 9.253, 22.164], [9.295, 1.503, 23.924], [5.795, 9.315, 15.677], [2.296, 8.133, 22.458], [3.928, 9.227, 19.859], [0.546, 0.218, 23.551], [3.747, 3.439, 18.143], [8.865, 3.807, 18.808], [5.471, 0.2, 20.014], [5.794, 9.561, 23.989], [1.714, 4.943, 16.571], [9.296, 4.313, 23.982], [2.577, 0.331, 19.684], [1.724, 4.088, 18.345], [7.781, 2.026, 18.337], [0.769, 6.854, 19.811], [5.796, 1.501, 23.923], [7.546, 4.001, 22.165], [5.792, 6.752, 23.93], [0.381, 6.763, 14.963], [7.756, 6.101, 12.228], [5.678, 9.791, 17.505], [0.351, 2.553, 18.283], [6.189, 2.085, 15.172], [7.434, 7.276, 15.122], [3.93, 5.039, 13.713], [8.511, 7.273, 17.806], [3.996, 1.782, 11.409], [2.604, 10.212, 11.829], [4.747, 5.338, 19.826], [8.689, 1.542, 15.71], [3.432, 7.956, 12.439], [4.87, 1.128, 17.749], [10.498, 5.07, 19.109], [2.513, 7.581, 16.343], [1.06, 4.643, 11.281], [1.599, 1.309, 13.616], [3.056, 1.825, 15.427]]}, "structure_after_r2SCAN": {"cell_angstrom": [10.5, 10.5, 29.0], "elements": "Si Si O O O Si O Si Si O O Si O O Si O O O O O O Si O O Si Si Si Si O O O Si O O O O Si O Si O O O O O Si O O O Si O O Si O Si O O Si O O O Si O Si O O O O O Si O Si O Hf O Hf O O O O O O O O O Hf Hf Hf Hf O O O O O O O Hf Hf Hf O O O O O Hf Hf O O O O Hf O Hf O O O Hf O Hf Hf O Hf O O Hf O O O O Hf Hf Hf O Hf O O O O O Hf O Hf O O O O O Mg O O O Mg O O O Ac Ac Ac O O Ac Ac Ac O", "tags": "1101001110111000010010110100001001100010000000110111110001011111001110111111111111212121212221121122212222212222121221221212122121211121211112221111111111111111111", "positions_angstrom": [[6.325, 6.894, 12.109], [5.638, 7.459, 9.288], [6.332, 1.3, 5.011], [7.54, 3.834, 13.817], [5.314, 8.679, 8.218], [4.929, 1.329, 5.864], [7.77, 1.402, 9.73], [7.548, 3.004, 10.022], [0.526, 7.718, 13.573], [9.841, 3.925, 6.738], [5.994, 3.268, 10.414], [8.911, 9.798, 12.922], [5.073, 3.42, 12.964], [1.359, 10.039, 5.257], [8.41, 9.022, 7.205], [3.289, 8.158, 5.438], [5.456, 6.79, 6.234], [8.406, 3.577, 11.304], [3.045, 9.826, 7.45], [9.927, 9.384, 6.776], [4.314, 6.639, 9.785], [8.284, 3.799, 7.199], [2.234, 1.104, 9.478], [10.149, 0.443, 9.534], [10.483, 0.13, 5.902], [8.334, 4.582, 12.59], [7.74, 1.018, 5.785], [6.879, 6.454, 6.928], [4.402, 2.863, 5.944], [0.426, 1.409, 6.772], [0.736, 2.156, 11.302], [3.821, 6.833, 6.217], [3.861, 0.31, 5.174], [6.049, 8.162, 13.136], [9.503, 9.889, 16.567], [8.003, 7.577, 6.6], [0.567, 2.962, 7.164], [3.082, 6.84, 7.695], [0.732, 1.631, 9.787], [7.867, 2.301, 6.772], [8.279, 9.181, 8.797], [9.19, 0.723, 5.031], [6.716, 6.516, 8.548], [3.444, 5.372, 5.59], [4.472, 10.071, 8.224], [1.948, 3.514, 6.59], [3.418, 6.759, 14.467], [3.488, 4.268, 10.962], [2.856, 9.693, 5.82], [8.086, 4.084, 16.83], [9.715, 0.575, 13.457], [3.258, 5.754, 8.862], [6.277, 7.8, 10.737], [6.702, 8.54, 14.589], [8.104, 3.951, 8.791], [0.556, 2.949, 8.782], [3.469, 4.04, 6.54], [5.057, 5.988, 12.375], [7.447, 10.14, 6.567], [9.664, 8.377, 13.0], [4.646, 3.273, 11.336], [4.377, 10.297, 9.813], [6.056, 3.385, 14.246], [5.351, 4.396, 15.344], [3.98, 4.497, 8.045], [5.157, 0.792, 7.398], [1.778, 5.653, 9.369], [8.414, 9.968, 11.373], [3.256, 0.618, 10.633], [7.414, 4.981, 6.504], [8.62, 10.473, 9.843], [9.815, 4.785, 13.128], [7.215, 6.869, 19.496], [2.096, 4.121, 13.577], [7.424, 0.486, 19.744], [7.213, 9.208, 18.672], [1.549, 8.896, 14.127], [5.358, 2.64, 20.256], [0.028, 2.748, 15.086], [7.744, 9.721, 14.084], [5.744, 6.101, 17.941], [2.024, 2.501, 20.164], [2.043, 9.202, 23.896], [5.41, 7.548, 20.262], [2.041, 2.518, 22.371], [3.907, 1.489, 19.503], [5.541, 7.767, 22.376], [7.02, 5.762, 16.502], [3.792, 6.364, 21.89], [2.158, 5.348, 19.3], [9.043, 9.198, 23.901], [7.291, 8.886, 22.084], [2.041, 1.142, 23.843], [9.082, 7.452, 20.175], [3.898, 8.496, 17.944], [3.794, -0.147, 23.468], [0.634, 4.577, 14.746], [9.216, 8.754, 18.032], [2.042, 6.393, 23.846], [0.292, 8.886, 22.08], [0.295, 6.365, 21.889], [9.425, -0.273, 19.524], [0.292, 3.636, 22.078], [5.542, 2.519, 22.371], [7.293, -0.148, 23.469], [2.039, 3.951, 23.897], [7.29, 6.366, 21.89], [7.37, 4.866, 19.561], [3.791, 1.115, 21.887], [7.292, 5.102, 23.469], [0.294, 1.114, 21.885], [9.042, 2.518, 22.37], [9.069, 2.217, 20.293], [5.543, 3.947, 23.9], [0.444, 7.7, 18.141], [3.791, 5.102, 23.471], [7.293, 1.114, 21.886], [4.465, 2.357, 16.39], [0.293, 5.102, 23.468], [9.042, 6.389, 23.843], [0.454, 1.056, 19.76], [3.792, 3.636, 22.082], [1.256, 6.941, 12.341], [9.042, 7.768, 22.375], [2.094, 7.759, 20.323], [3.795, 8.888, 22.079], [9.042, 1.138, 23.839], [5.755, 9.206, 15.66], [2.043, 7.769, 22.373], [3.691, 8.908, 19.781], [0.293, -0.147, 23.467], [3.533, 3.197, 18.084], [8.566, 3.547, 18.738], [5.21, -0.117, 19.897], [5.541, 9.196, 23.905], [1.565, 4.869, 16.552], [9.043, 3.949, 23.898], [2.332, 0.009, 19.551], [1.474, 3.812, 18.195], [7.548, 1.706, 18.245], [0.506, 6.516, 19.719], [5.543, 1.136, 23.838], [7.293, 3.636, 22.081], [5.539, 6.388, 23.846], [0.316, 6.692, 14.832], [7.681, 6.009, 12.191], [5.51, 9.562, 17.492], [0.154, 2.216, 18.156], [6.105, 2.001, 15.076], [7.293, 7.099, 15.075], [3.912, 5.058, 13.734], [8.199, 6.942, 17.678], [4.032, 1.773, 11.436], [2.576, 10.229, 11.772], [4.48, 5.002, 19.767], [8.63, 1.401, 15.65], [3.413, 7.989, 12.383], [4.665, 0.89, 17.648], [10.222, 4.745, 18.96], [2.276, 7.562, 16.256], [1.032, 4.632, 11.202], [1.532, 1.231, 13.549], [3.049, 1.808, 15.373]]}, "run_times": ["melt and quench of 2 cells with the learned potential PET-MAD, 64 runs (163 atoms): 2,132 to 4,833 s each on 4 vCPUs (AMD EPYC, Intel Xeon).", "r²SCAN relaxation, 127 runs (163 atoms): 269 to 2,180 s each on 16 vCPUs (AMD EPYC, Intel Xeon).", "HSE06 single point, 4 runs (163 atoms): 701 to 1,604 s each on 16 vCPUs (AMD EPYC, Intel Xeon)."]}